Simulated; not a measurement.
{"material": "amorphous SiO₂/largely crystalline HfO₂ with an oxide layer of 75% Ba and 25% Ca", "family": "dipole layers between amorphous silica and largely crystalline hafnia", "design": {"dopant": "Ca", "codopant": "Ba", "share": 75}, "added_cations_1e14_per_cm2": {"Ba": 5.44, "Ca": 1.81}, "method": "Learned potentials made this structure. NEP89 quenched the two films, and PET-MAD relaxed them, and then, with every mass set to 25 u, melted the middle of the stack at 5000 K, held it at 3200 K for 4.5 ps, cooled it to 1400 K in 9 ps and then to 100 K, and relaxed it. r²SCAN at 500 eV (PAW, Γ point, dipole correction) then relaxed it for up to 12 steps, towards 0.12 eV/Å. Atoms tagged 0 stayed where the potentials put them, and those tagged 2 moved as one body. The undoped stacks' and crystalline oxides' values were calculated beforehand in the DFT code, with the same PAW files. A threshold shift is the vacuum step of a blank, which is the same stack with a layer of HfO₂, less this stack's.", "check_against_measurements": "This method missed its check: for six elements, differences between mean shifts were 0.32 V off, where 0.25 was allowed and predicting no change gives 0.44. That supports a large change's direction, and not its size. The other quantities are unchecked. No measured shift was compared for Ba. No measured shift was compared for Ca.", "limits": "There is no silicon channel, gate metal or fixed charge, and the layer was put at the interface by hand. The potentials have no explicit long-range electrostatics. PET-MAD's energies favour large dipoles more than r²SCAN's do, so it probably exaggerates differences between layers. The slab's free faces can set its gap. The melt's height is fixed by an assumed volume for each oxide, which the added thickness mostly repeats.", "note": "This is one small glass. Its step scatters from glass to glass by 0.6 to 1.2 V, depending on the layer, so only the mean of many is a prediction. A state's shares are as the DFT code divides it among the atoms, and another division would give other shares.", "zero_of_the_shifts": "The blank only adds HfO₂ to HfO₂, which should shift nothing, yet its vacuum step lies 0.26 ± 0.05 V from that of the stack with no layer, for an unknown cause. So the zero of these shifts is unsure by about that much, and those from the blank were mostly more negative than the measured ones.", "threshold_shift_of_all_cells_V": {"mean": -1.33, "standard_error": 0.085, "cells": 128, "mean_from_the_stack_with_no_layer": -1.065}, "r2SCAN": {"vacuum_step_hafnia_less_silica_eV": 0.498, "slab_gap_eV": 3.617, "highest_filled_state_shares": {"Si": 0.0, "O": 0.95, "Hf": 0.04, "Ba": 0.01, "Ca": 0.0}, "lowest_empty_state_shares": {"Si": 0.33, "O": 0.65, "Hf": 0.0, "Ba": 0.03, "Ca": 0.0}, "threshold_shift_V": -2.282, "largest_force_left_eV_per_angstrom": 0.092, "dopants": {"Ba": {"effective_coordination_number": 5.83, "oxygen_bond_angstrom": 2.699, "share_of_its_oxygens_on_Si": 0.66, "share_of_its_oxygens_on_Hf": 0.45}, "Ca": {"effective_coordination_number": 5.54, "oxygen_bond_angstrom": 2.278, "share_of_its_oxygens_on_Si": 0.25, "share_of_its_oxygens_on_Hf": 1.0}}, "Si_O_Si_bridges": 41, "oxygens_on_one_Si": 14, "O_O_bonds": 0}, "structure_from_the_learned_potentials": {"cell_angstrom": [10.5, 10.5, 30.0], "elements": "Si Si Si O O Si O Si O O O O O Si O Si O Si O O O Si O O Si O O O O O Si Si Si O Si Si O Si O O O O Si O Si O O O O O Si Si O O O Si Si O O O Si O O Si O O O O O O O O O O Hf O Hf Hf Hf O O Hf O O O O O O Hf Hf O Hf Hf O O Hf Hf O O Hf Hf Hf O O O Hf O Hf O Hf Hf O O O O O Hf O O Hf O O O O O O O O O O Hf O O O O O Hf O O Hf O O O Hf Ba O O Ba Ba Ba Ba O O O Ba Ca O O O Ca", "tags": "0111111110000101010111011111001000110011111001111100000000010000100101112111222211211221122121221212212121112212111211221111212112112221212222211111111111111111", "positions_angstrom": [[6.223, 4.49, 6.829], [5.74, 4.208, 9.877], [8.186, 2.926, 10.837], [8.862, 2.435, 14.898], [9.307, 8.677, 11.714], [9.902, 6.716, 16.886], [1.062, 4.774, 9.763], [10.369, 9.488, 16.041], [8.784, 5.608, 16.544], [4.187, 0.811, 6.179], [7.568, 8.087, 6.28], [6.368, 3.982, 8.357], [7.666, 4.291, 6.081], [5.79, 8.089, 12.749], [9.73, 7.758, 7.762], [3.617, 10.159, 11.948], [4.166, 2.169, 8.373], [9.221, 1.836, 13.426], [9.373, 4.705, 8.016], [8.165, 2.607, 12.393], [2.778, 0.426, 13.115], [2.194, 10.184, 14.557], [4.89, 8.663, 6.634], [9.457, 8.087, 16.082], [8.226, 9.603, 12.364], [5.174, 5.73, 9.716], [5.924, 7.679, 11.156], [7.158, 10.192, 11.196], [3.679, 10.112, 8.472], [10.27, 10.38, 7.489], [7.447, 0.156, 9.684], [9.988, 9.17, 8.503], [6.169, 7.696, 7.089], [6.127, 0.39, 8.654], [5.189, 7.314, 9.766], [1.1, 5.581, 11.278], [9.416, 6.224, 5.732], [9.2, 7.764, 6.227], [9.671, 3.32, 10.312], [2.167, 4.881, 12.252], [4.729, 9.306, 12.674], [2.445, 9.378, 11.192], [2.142, 8.317, 10.046], [8.571, 9.499, 9.18], [10.389, 3.931, 9.028], [3.654, 7.812, 9.518], [7.935, 1.688, 9.813], [7.225, 4.23, 10.655], [1.443, 7.051, 10.697], [8.77, 0.292, 13.293], [9.216, 4.729, 6.386], [3.746, 9.859, 6.852], [6.428, 7.874, 8.713], [5.076, 3.48, 6.224], [2.205, 9.547, 6.312], [0.645, 10.102, 6.156], [0.906, 2.618, 6.486], [0.977, 9.071, 9.123], [0.717, 1.18, 5.684], [10.162, 5.588, 11.96], [3.995, 2.358, 6.753], [5.842, 6.102, 6.791], [2.51, 2.918, 6.36], [4.596, 0.791, 9.135], [4.224, 0.655, 10.746], [0.59, 2.769, 8.106], [10.373, 3.712, 5.81], [0.558, 9.938, 14.612], [10.183, 8.895, 5.461], [7.184, 8.726, 13.304], [0.199, 2.295, 13.032], [4.737, 3.316, 10.674], [9.845, 4.706, 22.717], [7.794, 3.411, 20.31], [8.317, 4.876, 18.824], [4.577, 0.731, 20.856], [1.096, 0.571, 23.01], [6.345, 8.48, 24.107], [2.841, 3.233, 24.109], [6.345, 9.953, 22.718], [2.448, 3.29, 18.846], [9.662, 2.325, 20.435], [6.345, 1.981, 22.524], [1.065, 1.346, 20.746], [10.072, 3.91, 19.384], [4.593, 1.936, 24.482], [1.095, 1.941, 24.482], [4.696, 3.25, 20.266], [6.284, 2.134, 20.456], [9.845, 3.235, 24.11], [2.846, 9.956, 22.724], [9.917, 7.569, 20.416], [6.342, 3.232, 24.109], [4.192, 9.012, 17.319], [1.095, 7.189, 24.483], [9.848, 8.484, 24.111], [4.787, 10.002, 18.907], [2.845, 1.984, 22.524], [6.681, 6.117, 18.681], [4.595, 0.569, 23.009], [4.593, 5.818, 23.003], [9.209, 2.106, 16.87], [6.348, 7.23, 22.52], [4.636, 6.144, 20.868], [8.091, 1.937, 24.48], [2.43, 2.205, 17.008], [9.672, 8.995, 18.982], [3.023, 2.074, 20.331], [8.096, 7.186, 24.476], [1.094, 5.823, 23.006], [8.071, 10.028, 19.353], [1.091, 4.383, 24.536], [6.568, 8.811, 18.701], [3.553, 3.459, 16.155], [2.754, 6.79, 18.54], [4.594, 4.378, 24.53], [2.798, 7.746, 16.607], [1.109, 6.068, 20.835], [9.851, 1.986, 22.526], [2.846, 8.482, 24.109], [1.261, 8.615, 20.506], [1.132, 9.164, 17.016], [0.546, 2.848, 16.734], [8.212, 6.081, 20.773], [8.093, 4.379, 24.532], [9.824, 6.519, 18.562], [9.847, 9.956, 22.722], [8.089, 0.86, 20.938], [7.844, 3.32, 17.634], [6.344, 4.703, 22.717], [2.834, 7.336, 20.449], [9.485, 1.179, 18.813], [4.596, 7.184, 24.476], [2.844, 7.233, 22.522], [9.856, 7.235, 22.523], [4.125, 6.405, 16.085], [8.094, 5.818, 23.005], [3.11, 0.823, 18.639], [2.842, 4.706, 22.721], [8.095, 0.568, 23.009], [4.597, 9.626, 24.534], [8.094, 9.628, 24.535], [1.097, 9.632, 24.539], [6.391, 7.31, 20.319], [8.538, 6.755, 10.482], [6.368, 0.866, 18.862], [9.293, 0.103, 16.495], [2.086, 2.489, 11.276], [4.145, 4.835, 14.017], [4.593, 4.798, 18.143], [6.475, 7.673, 16.176], [0.928, 6.337, 16.453], [2.847, 8.736, 14.792], [2.564, 0.794, 15.649], [10.413, 4.633, 14.378], [1.206, 5.108, 18.609], [5.504, 6.852, 13.664], [8.021, 8.612, 20.809], [4.498, 8.584, 20.25], [0.976, 10.221, 19.01]]}, "structure_after_r2SCAN": {"cell_angstrom": [10.5, 10.5, 30.0], "elements": "Si Si Si O O Si O Si O O O O O Si O Si O Si O O O Si O O Si O O O O O Si Si Si O Si Si O Si O O O O Si O Si O O O O O Si Si O O O Si Si O O O Si O O Si O O O O O O O O O O Hf O Hf Hf Hf O O Hf O O O O O O Hf Hf O Hf Hf O O Hf Hf O O Hf Hf Hf O O O Hf O Hf O Hf Hf O O O O O Hf O O Hf O O O O O O O O O O Hf O O O O O Hf O O Hf O O O Hf Ba O O Ba Ba Ba Ba O O O Ba Ca O O O Ca", "tags": "0111111110000101010111011111001000110011111001111100000000010000100101112111222211211221122121221212212121112212111211221111212112112221212222211111111111111111", "positions_angstrom": [[6.223, 4.49, 6.829], [5.786, 4.235, 9.886], [8.219, 2.922, 10.802], [8.964, 2.61, 14.844], [9.39, 8.798, 11.672], [10.178, 6.965, 16.777], [1.064, 4.799, 9.731], [10.527, 9.755, 16.025], [9.096, 5.828, 16.423], [4.187, 0.811, 6.179], [7.568, 8.087, 6.28], [6.368, 3.982, 8.357], [7.666, 4.291, 6.081], [5.874, 8.223, 12.724], [9.73, 7.758, 7.762], [3.659, 10.216, 11.947], [4.166, 2.169, 8.373], [9.304, 1.94, 13.404], [9.373, 4.705, 8.016], [8.195, 2.591, 12.346], [2.83, 0.579, 13.032], [2.299, 10.426, 14.524], [4.89, 8.663, 6.634], [9.669, 8.333, 16.02], [8.327, 9.724, 12.358], [5.25, 5.771, 9.79], [5.927, 7.846, 11.119], [7.239, 10.313, 11.205], [3.679, 10.112, 8.472], [10.27, 10.38, 7.489], [7.469, 0.191, 9.664], [9.988, 9.17, 8.503], [6.169, 7.696, 7.089], [6.127, 0.39, 8.654], [5.198, 7.354, 9.773], [1.107, 5.606, 11.241], [9.416, 6.224, 5.732], [9.2, 7.764, 6.227], [9.713, 3.306, 10.314], [2.202, 4.942, 12.205], [4.807, 9.434, 12.702], [2.513, 9.378, 11.201], [2.155, 8.339, 10.049], [8.571, 9.499, 9.18], [10.389, 3.931, 9.028], [3.652, 7.799, 9.496], [7.968, 1.727, 9.718], [7.277, 4.24, 10.629], [1.445, 7.079, 10.685], [8.868, 0.382, 13.323], [9.216, 4.729, 6.386], [3.746, 9.859, 6.852], [6.428, 7.874, 8.713], [5.076, 3.48, 6.224], [2.205, 9.547, 6.312], [0.645, 10.102, 6.156], [0.906, 2.618, 6.486], [0.977, 9.071, 9.123], [0.717, 1.18, 5.684], [10.176, 5.611, 11.933], [3.995, 2.358, 6.753], [5.842, 6.102, 6.791], [2.51, 2.918, 6.36], [4.596, 0.791, 9.135], [4.261, 0.68, 10.728], [0.59, 2.769, 8.106], [10.373, 3.712, 5.81], [0.665, 10.244, 14.588], [10.183, 8.895, 5.461], [7.276, 8.843, 13.274], [0.265, 2.397, 12.961], [4.766, 3.343, 10.656], [10.172, 5.083, 22.591], [8.111, 3.756, 20.233], [8.599, 5.187, 18.753], [4.91, 1.072, 20.716], [1.423, 0.948, 22.884], [6.672, 8.857, 23.981], [3.168, 3.61, 23.983], [6.672, 10.33, 22.592], [2.701, 3.587, 18.726], [9.984, 2.655, 20.326], [6.672, 2.358, 22.398], [1.386, 1.673, 20.637], [10.369, 4.228, 19.253], [4.92, 2.314, 24.356], [1.422, 2.318, 24.356], [5.014, 3.568, 20.095], [6.606, 2.46, 20.322], [10.172, 3.612, 23.983], [3.173, 10.333, 22.597], [10.226, 7.899, 20.301], [6.669, 3.609, 23.983], [4.465, 9.311, 17.18], [1.422, 7.566, 24.357], [10.175, 8.861, 23.985], [5.103, 10.332, 18.747], [3.172, 2.361, 22.398], [6.97, 6.436, 18.556], [4.922, 0.947, 22.883], [4.92, 6.195, 22.876], [9.396, 2.37, 16.826], [6.675, 7.607, 22.394], [4.96, 6.5, 20.734], [8.418, 2.314, 24.354], [2.64, 2.481, 16.922], [9.989, 9.313, 18.877], [3.348, 2.396, 20.21], [8.423, 7.564, 24.35], [1.421, 6.2, 22.88], [8.382, 10.343, 19.22], [1.418, 4.761, 24.41], [6.868, 9.124, 18.565], [3.759, 3.714, 16.063], [3.055, 7.099, 18.433], [4.92, 4.755, 24.404], [3.04, 8.022, 16.522], [1.422, 6.416, 20.708], [10.178, 2.363, 22.4], [3.173, 8.859, 23.983], [1.58, 8.954, 20.388], [1.344, 9.458, 16.935], [0.74, 3.081, 16.583], [8.524, 6.432, 20.646], [8.42, 4.756, 24.406], [10.102, 6.823, 18.446], [10.174, 10.333, 22.596], [8.408, 1.204, 20.799], [8.066, 3.618, 17.571], [6.671, 5.08, 22.591], [3.152, 7.688, 20.335], [9.818, 1.498, 18.711], [4.923, 7.562, 24.35], [3.171, 7.61, 22.396], [10.183, 7.612, 22.397], [4.332, 6.68, 15.963], [8.421, 6.195, 22.879], [3.41, 1.137, 18.508], [3.169, 5.083, 22.594], [8.422, 0.945, 22.883], [4.924, 10.004, 24.408], [8.42, 10.005, 24.409], [1.424, 10.009, 24.413], [6.692, 7.65, 20.189], [8.515, 6.814, 10.58], [6.689, 1.19, 18.714], [9.414, 0.336, 16.495], [2.157, 2.553, 11.255], [4.255, 5.003, 13.96], [4.875, 5.095, 18.016], [6.716, 7.91, 16.109], [1.207, 6.614, 16.344], [2.939, 8.965, 14.693], [2.762, 1.058, 15.556], [10.636, 4.75, 14.377], [1.505, 5.444, 18.551], [5.669, 6.933, 13.573], [8.318, 8.962, 20.681], [4.79, 8.942, 20.1], [1.284, 10.548, 18.922]]}, "run_times": ["melt and quench of 2 cells with the learned potential PET-MAD, 64 runs (160 atoms): 2,040 to 4,809 s each on 4 vCPUs (AMD EPYC, Intel Xeon).", "r²SCAN relaxation, 128 runs (160 atoms): 93 to 1,182 s each on 16 vCPUs (AMD EPYC, Intel Xeon).", "HSE06 single point, 4 runs (160 atoms): 399 to 710 s each on 16 vCPUs (AMD EPYC, Intel Xeon)."]}